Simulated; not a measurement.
{"formula": "CsMgH3", "space_group": "R-3m", "property": "Bader charges", "method": {"name": "r²SCAN, with Bader's analysis of the density", "program": "our DFT code", "known_error": "In our tests on over 100 crystals, our DFT code's and VASP's mean charges of an element differed by 0.01 e in the median, and by about 0.3 e at most, in perchlorates, where our DFT code's match a calculation with all the electrons."}, "notes": ["A Bader charge is not an oxidation state: in a salt it's usually smaller, and in an alloy it also counts how the atoms share the space.", "Our own script averages the atoms' charges, and gives any maximum of the density on a bond between two like atoms of a non-metal or metalloid to those atoms.", "The remaining notes are on the crystal's structure and ground state.", "The measured crystal that matches it was made under high pressure, and may be only metastable at normal pressure.", "The gap in r²SCAN is typically 20 to 30% too narrow, by our tests."], "values": {"mean_charges_e": {"Cs": 0.77, "Mg": 1.66, "H": -0.81}, "mean_basin_volumes_Å3": {"Cs": 35.2, "Mg": 6.1, "H": 13.9}}, "structure": {"cell": {"a": 6.232, "c": 22.249}, "sites": [["Cs", "3a", 0, 0, 0], ["Cs", "6c", 0, 0, 0.2132], ["Mg", "3b", 0, 0, 0.5], ["Mg", "6c", 0, 0, 0.3791], ["H", "9e", 0.5, 0, 0], ["H", "18h", 0.1362, 0.8638, 0.5591]], "relaxed_in": "r²SCAN", "starting_structure": "a measured one, of the deuterated compound, from the Crystallography Open Database"}, "ground_state": {"method": "r²SCAN", "program": "our DFT code", "energy_above_hull_meV_per_atom": 0, "magnetic_order": "none"}, "run_times": {"this_property": ["Our DFT code, r²SCAN single point with Bader charges (15 atoms, 196 k-points): 11 s on 4 vCPUs (AMD EPYC)."]}}